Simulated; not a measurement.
{"formula": "CdZn7Se8", "space_group": "F-43m", "property": "shifts of the vibrations at Γ with pressure", "method": {"name": "harmonic modes at Γ, from force constants by perturbation theory in r²SCAN, in cells with 2% less and more volume, with the shape and atoms relaxed", "program": "The DFT code, with our own scripts for the modes and their slopes", "known_error": "In our tests on 14 insulators without moments, half of 62 measured slopes, all under 10 cm⁻¹ per GPa, were met within 0.4, and nine in ten within 1.1."}, "notes": ["A Grüneisen parameter is −d ln ν/d ln V, and a slope is that times the frequency over the bulk modulus, both at zero pressure and 0 K.", "Under 50 cm⁻¹ neither a Grüneisen parameter nor a slope counts as a value, since a small error in the forces can change them much.", "In our tests, two codes' Grüneisen parameters differed by up to 0.15 for lines above 170 cm⁻¹, and mostly by up to 0.4 for those from 90 to 150, and none under 90 was compared. For a line near 90 cm⁻¹ that pressure softens fast, they were −5.9 and −4.4.", "Polar modes are taken at their transverse frequencies.", "The remaining notes are on the crystal's structure and ground state.", "The gap in r²SCAN is typically 20 to 30% too narrow, by our tests."], "structure": {"cell": {"a": 11.452}, "sites": [["Cd", "4a", 0, 0, 0], ["Zn", "4b", 0.5, 0.5, 0.5], ["Zn", "24g", 0.0007, 0.25, 0.25], ["Se", "16e", 0.3749, 0.3749, 0.3749], ["Se", "16e", 0.8692, 0.8692, 0.8692]], "relaxed_in": "r²SCAN", "starting_structure": "an ordered model of a disordered alloy, made by putting other elements into a structure from the Materials Project or the Crystallography Open Database and relaxing it with the learned potential PET-OMat"}, "values": {"highest_mode_slope_cm-1_per_GPa": 5.4, "highest_mode_gruneisen_parameter": 1.6, "least_gruneisen_parameter_of_modes_from_50_cm-1": -1.5, "modes": [{"frequency_cm-1": 45, "symmetry": "T2", "allowed_in": "Raman and infrared", "gruneisen_parameter": null, "slope_cm-1_per_GPa": null, "kinetic_energy_and_motion": "Cd 42%, Se 38%, Zn 20%"}, {"frequency_cm-1": 53, "symmetry": "E", "allowed_in": "Raman", "gruneisen_parameter": -1.4, "slope_cm-1_per_GPa": -1.2, "kinetic_energy_and_motion": "Zn 51%, Se 49%"}, {"frequency_cm-1": 54, "symmetry": "T1", "allowed_in": "neither Raman nor infrared", "gruneisen_parameter": -1.5, "slope_cm-1_per_GPa": -1.3, "kinetic_energy_and_motion": "Zn 52%, Se 48%"}, {"frequency_cm-1": 67, "symmetry": "T2", "allowed_in": "Raman and infrared", "gruneisen_parameter": -1.1, "slope_cm-1_per_GPa": -1.2, "kinetic_energy_and_motion": "Zn 57%, Se 39%"}, {"frequency_cm-1": 71, "symmetry": "T1", "allowed_in": "neither Raman nor infrared", "gruneisen_parameter": -1.2, "slope_cm-1_per_GPa": -1.3, "kinetic_energy_and_motion": "Zn 64%, Se 36%"}, {"frequency_cm-1": 164, "symmetry": "T2", "allowed_in": "Raman and infrared", "gruneisen_parameter": 0.6, "slope_cm-1_per_GPa": 1.5, "kinetic_energy_and_motion": "Zn 54%, Se 32%"}, {"frequency_cm-1": 172, "symmetry": "A1", "allowed_in": "Raman", "gruneisen_parameter": 0.63, "slope_cm-1_per_GPa": 1.7, "kinetic_energy_and_motion": "Zn 61%, Se 39%"}, {"frequency_cm-1": 189, "symmetry": "E", "allowed_in": "Raman", "gruneisen_parameter": 1.44, "slope_cm-1_per_GPa": 4.3, "kinetic_energy_and_motion": "Se 95%"}, {"frequency_cm-1": 190, "symmetry": "T2", "allowed_in": "Raman and infrared", "gruneisen_parameter": 1.19, "slope_cm-1_per_GPa": 3.6, "kinetic_energy_and_motion": "Zn 67%, Cd 17%, Se 15%"}, {"frequency_cm-1": 192, "symmetry": "A1", "allowed_in": "Raman", "gruneisen_parameter": 1.4, "slope_cm-1_per_GPa": 4.3, "kinetic_energy_and_motion": "Se 94%"}, {"frequency_cm-1": 194, "symmetry": "T2", "allowed_in": "Raman and infrared", "gruneisen_parameter": 2.07, "slope_cm-1_per_GPa": 6.4, "kinetic_energy_and_motion": "Se 52%, Zn 47%; stretches Zn–Se"}, {"frequency_cm-1": 197, "symmetry": "T1", "allowed_in": "neither Raman nor infrared", "gruneisen_parameter": 2.2, "slope_cm-1_per_GPa": 6.9, "kinetic_energy_and_motion": "Se 57%, Zn 43%; stretches Zn–Se"}, {"frequency_cm-1": 198, "symmetry": "T2", "allowed_in": "Raman and infrared", "gruneisen_parameter": 1.75, "slope_cm-1_per_GPa": 5.5, "kinetic_energy_and_motion": "Se 51%, Zn 46%; stretches Zn–Se"}, {"frequency_cm-1": 204, "symmetry": "T2", "allowed_in": "Raman and infrared", "gruneisen_parameter": 1.67, "slope_cm-1_per_GPa": 5.4, "kinetic_energy_and_motion": "Se 54%, Zn 43%; stretches Zn–Se"}, {"frequency_cm-1": 205, "symmetry": "T1", "allowed_in": "neither Raman nor infrared", "gruneisen_parameter": 1.93, "slope_cm-1_per_GPa": 6.3, "kinetic_energy_and_motion": "Se 59%, Zn 41%; stretches Zn–Se"}, {"frequency_cm-1": 207, "symmetry": "E", "allowed_in": "Raman", "gruneisen_parameter": 1.94, "slope_cm-1_per_GPa": 6.4, "kinetic_energy_and_motion": "Se 56%, Zn 44%; stretches Zn–Se"}, {"frequency_cm-1": 214, "symmetry": "T2", "allowed_in": "Raman and infrared", "gruneisen_parameter": 1.75, "slope_cm-1_per_GPa": 5.9, "kinetic_energy_and_motion": "Se 66%, Zn 27%; stretches Zn–Se"}, {"frequency_cm-1": 214, "symmetry": "A1", "allowed_in": "Raman", "gruneisen_parameter": 1.6, "slope_cm-1_per_GPa": 5.4, "kinetic_energy_and_motion": "Se 67%, Zn 33%"}], "bulk_modulus_GPa": 63}, "ground_state": {"method": "r²SCAN", "program": "dft", "energy_above_hull_meV_per_atom": 12, "magnetic_order": "none"}, "notes_on_the_results": {"notes": ["A separate calculation of its harmonic spectrum, by frozen waves, found no imaginary mode at its own wavevectors."]}, "run_times": {"this_property": ["r²SCAN relaxation in a fixed cell, 3 runs (16 atoms, 5×5×5 k-mesh): from 12 s (2 steps) to 17 s (3 steps) on 16 vCPUs (AMD EPYC), summing to 45 s.", "r²SCAN DFPT Γ-point phonons with their ground state, 3 runs (16 atoms, 4×4×4 k-mesh): 47 to 66 s each on 16 vCPUs (AMD EPYC), summing to 2.8 min.", "Together these used 57 vCPU-minutes."]}}